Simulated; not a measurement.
{"formula": "HgCd3Te4", "space_group": "I-42m", "property": "point defect", "of": {"defect": "Te on Cd's site", "site": ["Cd", "2b", 0, 0, 0.5]}, "method": {"name": "r²SCAN+rVV10 supercell at one k-point, searched from several starting structures in PBEsol, corrected for its size, and set against HSE06's band edges", "program": "VASP 6.6.1, with our DFT code for the band edges and the permittivity, and pydefect 0.10.1 for the correction", "known_error": "This sort of defect wasn't checked systematically, but donors' levels deeper than 0.1 eV were 0.4 eV from measured ones on average, and anion vacancies' 0.6 eV; formation energies were 0.5 eV off for Schottky and Frenkel pairs, nearly all in halides, and a like calculation of neutral oxygen vacancies was 0.8 eV off."}, "notes": ["The remaining notes are on the crystal's structure and ground state.", "Without spin–orbit coupling, a narrow gap in r²SCAN+rVV10 of a compound of Sb, Te, Hg or Tl can be too wide as well as too narrow.", "With spin–orbit coupling a gap in r²SCAN+rVV10 is usually too narrow, so it needn't be nearer the real one than the gap without."], "caution": "Some of these results are doubtful; see the notes after them.", "structure": {"cell": {"a": 6.518, "c": 13.042}, "sites": [["Hg", "2a", 0, 0, 0], ["Cd", "2b", 0, 0, 0.5], ["Cd", "4d", 0, 0.5, 0.25], ["Te", "8i", 0.2494, 0.2494, 0.3747]], "relaxed_in": "r²SCAN+rVV10", "starting_structure": "a calculated one from the Alexandria database"}, "values": {"host_band_gap_eV": 1.15, "stable_charges": [2, 1, 0, -2], "transition_levels": [{"charges": "+2/+1", "above_valence_band_eV": 0.18, "below_conduction_band_eV": 0.97}, {"charges": "+1/0", "above_valence_band_eV": 0.41, "below_conduction_band_eV": 0.74}, {"charges": "0/-2", "above_valence_band_eV": 0.97, "below_conduction_band_eV": 0.17}], "formation_energy_with_fermi_level_at_valence_band_top_eV": {"+2": 0.81, "+1": 0.99, "0": 1.4, "-1": 2.52, "-2": 3.35}, "formation_energy_with_fermi_level_in_mid_gap_eV": 1.4, "growth_for_these_energies": {"favours_the_defect": "most", "chemical_potentials_from_elements_at_0_K_eV": {"Te": 0.0, "Cd": -1.03}, "in_equilibrium_with": ["elemental Te", "solid HgTe from the Materials Project"]}, "opposite_growth": {"chemical_potentials_from_elements_at_0_K_eV": {"Te": -0.32, "Cd": -0.71}, "in_equilibrium_with": ["elemental Hg", "solid CdTe from the Materials Project"], "adds_to_formation_energy_eV": 0.64}, "unpaired_electrons": {"+2": 0, "+1": 1, "0": 0, "-2": 0}, "capture_of_a_carrier": {"charge_before": 1, "captures": "electron", "zero_phonon_line_eV": 0.74, "relaxation_energy_eV": 0.39, "mean_phonon_energy_meV": 12, "huang_rhys_factor": 31.9, "classical_barrier_to_nonradiative_capture_eV": 0.08, "emission_peak_if_radiative_eV": 0.34, "emission_width_at_300_K_eV": 0.34}}, "ground_state": {"method": "r²SCAN+rVV10", "program": "our DFT code", "energy_above_hull_meV_per_atom": 3, "magnetic_order": "none"}, "notes_on_the_results": {"notes": ["Charges from +4 to −2 were calculated, in a supercell of 48 atoms whose images lie 12.2 Å apart. There, at one mean-value k-point, away from Γ, VASP relaxed 25 defect structures with PBEsol, and then, with r²SCAN+rVV10, the best at each charge that the defect held. A relaxation stops, often at its first step in the second functional, once it is predicted to gain under 4 meV more in the first or 8 meV in the second, and that gain is counted. One that runs out of steps may have up to 50 meV left. The size correction (after Kumagai and Oba) uses a static permittivity of 12.9. Of two sites it is on the one that is lowest at a charge of +4, by 0.05 eV in PBEsol. Its other charges were started only there, and on another site its levels may differ.", "Aligned by the mean electrostatic potential, HSE06's valence-band top lies 0.21 eV below r²SCAN+rVV10's, and its conduction-band bottom 0.20 eV above r²SCAN+rVV10's, whose gap is 0.73 eV with the supercell's settings. These values leave out spin–orbit coupling, which narrows the ground state's gap by 0.25 eV. Unless it is said below, a deep level stays put while those edges move, so its depth changes by that edge's shift.", "The level (0/−2) takes more than one electron at once (negative U), and there the charge −1 lies 0.14 eV higher.", "At a charge of +2, it has 4 Te at 2.94 to 2.98 Å, where Cd had 4 Te at 2.82 Å. At a charge of +1, with one unpaired electron and 80% of the atoms' spin on two Te, it has 4 Te at 2.93 to 3.39 Å, where Cd had 4 Te at 2.82 Å, and lies 0.7 Å off the site. At a charge of 0, it has 3 Te at 2.93 Å, where Cd had 4 Te at 2.82 Å (of which 1 Te is now 3.68 Å away), and lies 1.0 Å off the site. At a charge of −2, it has 2 Cd at 2.81 to 2.84 Å and 2 Te at 2.94 to 3.33 Å, where Cd had 4 Te at 2.82 Å (of which 2 Te are now 3.81 to 4.06 Å away), and lies 2.2 Å off the site, and one Te atom has moved 2.0 Å away from the defect's site.", "These energies put the crystal 3 meV per atom above its competing phases of other formulas, which is within the functional's error, so it is taken as level with them, which narrows the chemical potentials' range or fixes them.", "At a charge of +1 the defect can capture an electron from the conduction-band bottom, which frees 0.74 eV. The atoms then move, by 6.8 amu^½ Å in mass-weighted distance, and give 0.39 eV to phonons, so the emission peaks at 0.34 eV. Of that relaxation, 0.06 eV is the correction for the cell's size, mostly for the ions' polarisation beyond it. The motion and its forces are only those within the cell. By the forces that set off that motion, the phonons' mean energy is 12 meV, and so the Huang–Rhys factor is 32. That makes the band 0.16 eV wide at half its height in the cold, and 0.34 eV at 300 K. The two states' parabolas cross 0.08 eV up, which is the classical barrier to capture without light. Any error in HSE06's gap passes into these energies. Stiff modes rule the phonons' mean energy, so the Huang–Rhys factor is a lower bound. In our tests in GaN, this method's emission peaks were 0.15 to 0.9 eV too low.", "That near the valence-band top, and at so high a charge, (+2/+1) may not lie in the gap at all, given the error of the correction for the cell's size. That near the conduction-band bottom, and at so high a charge, (0/−2) may not lie in the gap at all, given the error of the correction for the cell's size.", "The level (+2/+1) lies inside r²SCAN's own valence band, and would leave the gap if it moved with that edge to HSE06's. The level (0/−2) lies inside r²SCAN's own conduction band, and would leave the gap if it moved with that edge to HSE06's. The charge +1 is stable by only 0.11 eV, which is within this method's error, so it may not be stable at all. At a charge of −2 it has moved so far that it is really an interstitial beside a vacancy. Places off the site weren't searched at a charge of +4, and so small an ion may lie lower at one. Only the nearest neighbours are listed, so longer bonds may be left out.", "Another form of this crystal is 1 meV per atom lower, so this one may be unstable to a distortion that this supercell can't hold."]}, "run_times": {"this_property": ["Our DFT code, r²SCAN single point, 2 runs (8 atoms): 5 s (32 k-points) and 15 s (147 k-points) on 4 vCPUs (Intel Xeon 6975P-C).", "Our DFT code, r²SCAN single point with band energies, 3 runs (8 atoms, 75 k-points): from 7 s (bands at 4 k-points) to 22 s (bands at 61 k-points) on 4 vCPUs (AMD EPYC), summing to 49 s.", "Our DFT code, HSE06 single point (8 atoms, 75 k-points): 80 s on 16 vCPUs (Intel Xeon).", "Our DFT code, r²SCAN DFPT Γ-point phonons, permittivity and Born charges with their ground state (8 atoms, 147 k-points, further k-points of its own for the field's response): 69 s on 16 vCPUs (AMD EPYC).", "pydefect, finite-size charge corrections, 25 runs: 2 s each on 4 vCPUs, summing to 50 s.", "Its runs, timed or not, include those on the perfect crystal, and any on an element, but not those behind its hull of competing phases."]}}